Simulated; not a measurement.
{"formula": "Ba2SnSe2S2", "space_group": "P2_1/m", "property": "refractive index and optical absorption", "method": {"name": "r²SCAN+rVV10 by independent particles, moved to HSE06's gap, without excitons, local fields, phonons or spin–orbit coupling", "program": "dft", "known_error": "In our tests on 54 crystals with direct gaps over 1.2 eV, it missed the refractive index measured below the gap by 3% on average, while Abbe numbers were about a quarter too high, and absorption near the edge was often only half the measured."}, "notes": ["The onsets share the error of HSE06's gap. In our tests on 150 semiconductors to which it gave 1 to 4 eV, HSE06 missed the measured gap by 0.3 eV on average, and was up to about 1 eV too narrow in ionic ones.", "The remaining notes are on the crystal's structure and ground state.", "The gap in r²SCAN+rVV10 is typically 20 to 30% too narrow, by our tests."], "structure": {"cell": {"a": 7.283, "b": 6.977, "c": 8.894, "beta": 108.18}, "sites": [["Ba", "2e", 0.2187, 0.25, 0.0555], ["Ba", "2e", 0.2428, 0.25, 0.5591], ["Sn", "2e", 0.7717, 0.25, 0.197], ["Se", "2e", 0.587, 0.25, 0.3917], ["Se", "2e", 0.5947, 0.25, 0.906], ["S", "4f", 0.0025, 0.0096, 0.7434]], "relaxed_in": "r²SCAN+rVV10", "starting_structure": "a guess, made by putting other elements into another crystal's structure, and relaxing or resizing it with learned potentials"}, "values": {"refractive_index_at_long_wavelengths": 2.3, "electronic_permittivity": 5.3, "refractive_index_at_589_nm": 2.44, "refractive_index_at_589_nm_by_polarisation": {"along b": 2.38, "perpendicular to the bc plane": 2.41, "along c": 2.52}, "birefringence_at_long_wavelengths": 0.127, "birefringence_at_589_nm": 0.143, "abbe_number": null, "onset_of_direct_absorption_at_1_per_μm_eV": 2.7, "onset_above_band_gap_eV": 0.1, "onset_of_direct_absorption_at_10_per_μm_eV": 3.58, "direct_absorption_at_589_nm_per_μm": 0, "efficiency_of_an_ideal_solar_cell_0.5_μm_thick_by_direct_absorption_percent": 8.1}, "ground_state": {"method": "r²SCAN+rVV10", "program": "dft", "energy_above_hull_meV_per_atom": 0, "magnetic_order": "none"}, "notes_on_the_results": {"notes": ["Every transition is moved up by 0.54 eV, which makes the least direct gap 2.61 eV, as in HSE06. That is also its band gap.", "The transition across r²SCAN+rVV10's least direct gap, at Γ, is allowed: its Kane energy 2|p|²/m is 1.30 eV, as a mean over polarisations.", "Some polarisation reaches 1 per μm at 2.62 eV, and at 3.15 eV all of them do, a spread of 0.54 eV. The first polarisation lies along b and the last at 6° from c, 90° apart.", "Up to 10 eV, the mean ε₂, smoothed, has a peak of 10 at 6.5 eV.", "The mean index rises by 0.1347 from 656 to 486 nm, for an Abbe number of 10.7, which doesn't count, since the crystal absorbs at or near those wavelengths.", "Sunlight (AM1.5G) offers 5.0 mA/cm² above the band gap of 2.61 eV, of which a film 500 nm thick on a mirror, with no reflection at its front, absorbs 3.9. With only the radiative loss of a perfect absorber with that gap, a film's efficiency would be 8.1%."]}, "run_times": {"this_property": ["HSE06 single point with band energies (14 atoms, 24 k-points, bands at 2 k-points): 35 s on 16 vCPUs (AMD EPYC).", "r²SCAN+rVV10 single point with independent-particle optics, 2 runs (14 atoms, 40 k-points): 49 s (1 k-point for the optics, 47 empty bands) and 22 min (95 empty bands) on 4 vCPUs (AMD EPYC).", "Together these used 1.7 vCPU-hours."]}}